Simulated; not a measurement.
{"formula": "CaTe2O5", "space_group": "P2_1/c", "property": "relaxed structure and ground state", "method": {"name": "r²SCANh", "program": "dft", "in_general": "The crystal is relaxed with density functional theory in a plane-wave PAW code, using r²SCANh, a hybrid of r²SCAN with a tenth of exact exchange, with spin. DFT starts from a learned potential's guess (PET-MAD or PET-OMat) where that lies near the starting structure, and from the starting structure too where the guess goes far. A few collinear magnetic orders are tried wherever a moment survives, and the relaxation keeps the starting symmetry unless such an order lowers it. All this is at 0 K, for perfectly ordered crystals, without zero-point energy, spin–orbit coupling, a Hubbard U or long-range dispersion forces. Here r²SCAN relaxes each crystal first and searches its magnetic orders. r²SCANh then relaxes it again on a coarser k-mesh, and its energy is corrected to the usual mesh by the change that r²SCAN shows between the two. That leaves an error of about 2 meV per atom in an insulator, and up to 20 in a metal. Where both functionals give a crystal no moments and a gap of over 0.15 eV, and r²SCAN shows that the coarser mesh displaces its structure, that is corrected in the same way."}, "values": {"volume_Å3_per_atom": 17.02, "density_g_per_cm3": 4.58, "formation_energy_eV_per_atom": -1.742, "band_gap_eV": 4.68, "least_direct_gap_eV": 4.77, "magnetic_order": "none"}, "structure": {"cell": {"a": 9.448, "b": 5.729, "c": 11.067, "beta": 114.65}, "sites": [["Ca", "4e", 0.0221, 0.2013, 0.1395], ["Te", "4e", 0.2608, 0.6808, 0.2207], ["Te", "4e", 0.3493, 0.1422, 0.4899], ["O", "4e", 0.1176, 0.6423, 0.5866], ["O", "4e", 0.1385, 0.5124, 0.2844], ["O", "4e", 0.2055, 0.5215, 0.8453], ["O", "4e", 0.2254, 0.0861, 0.597], ["O", "4e", 0.4779, 0.6058, 0.0903]], "relaxed_in": "r²SCANh", "starting_structure": "a measured one from the Crystallography Open Database", "before_relaxation": {"space_group": "P2_1/c", "cell": {"a": 9.382, "b": 5.709, "c": 11.132, "beta": 115.11}, "sites": [["Ca", "4e", 0.0191, 0.2031, 0.139], ["Te", "4e", 0.264, 0.678, 0.2205], ["Te", "4e", 0.3491, 0.1447, 0.4904], ["O", "4e", 0.1183, 0.6442, 0.5884], ["O", "4e", 0.1455, 0.5105, 0.2882], ["O", "4e", 0.203, 0.5176, 0.8467], ["O", "4e", 0.2264, 0.0903, 0.5982], ["O", "4e", 0.4774, 0.6062, 0.0903]]}}, "measured": ["Measured at an unlisted temperature: a = 9.382 Å, b = 5.709 Å, c = 11.132 Å and β = 115.11° (Weil and Stöger, Acta Crystallographica C, 2008; COD 2016767). The relaxed volume is 0.8% larger. In the measured cell, the relaxed fractional coordinates put every atom within 0.07 Å of its measured place."], "notes_on_the_results": {"notes": ["Relaxed CaTe₂O₅: space group P2_1/c, 32 atoms in the primitive cell, 17.02 Å³ per atom, 4.58 g/cm³", "Neighbours: Ca has 7 O at 2.29 to 2.73 Å. Te1 has 4 O (3 at 1.84 to 1.99 and 1 at 2.38 Å) [TeO₃ trigonal pyramid]. Te2 has 4 O at 1.86 to 2.17 Å. O1 and O2 have 1 Te at 1.84 to 1.86 Å and 2 Ca at 2.29 to 2.34 Å. O3 has 2 Te at 1.86 and 2.38 Å and 2 Ca at 2.55 and 2.73 Å. O4 has 2 Te at 1.99 and 2.01 Å (124° apart) and 1 Ca at 2.48 Å. O5 has 2 Te at 1.90 and 2.17 Å (104° apart). The shortest Ca–Ca distance is 3.74 Å.", "Formation energy: −1.742 eV per atom, from fcc Ca (space group Fm-3m), trigonal Te (space group P3_121) and O₂ molecules.", "Magnetism: no moments.", "r²SCAN had relaxed the crystal to 17.09 Å³ per atom.", "Band gap (r²SCANh): 4.68 eV, indirect, from a point near k = (0.5, 0.24, 0) to Γ. The least direct gap is 4.77 eV, at Γ. On this structure r²SCAN's gap is 3.96 eV, and its least direct gap is 4.03 eV. Here k is in the reciprocal axes of the conventional cell."]}, "run_times": {"this_calculation": ["The learned potential PET-MAD, first guess at the structure, which DFT may not use (32 atoms): 17 s on 4 vCPUs (AMD EPYC).", "r²SCAN single point, 3 runs (32 atoms): from 14 s to 35 s (both of those: 80 k-points) on 16 vCPUs, summing to 76 s.", "r²SCAN single point (32 atoms, 9 k-points): 9 s on 4 vCPUs (Intel Xeon).", "r²SCAN relaxation (32 atoms, 16 k-points, 8 steps): 57 s on 16 vCPUs (AMD EPYC).", "r²SCANh relaxation (32 atoms, 9 k-points, 7 steps): 51 s on 16 vCPUs (AMD EPYC).", "r²SCAN single point with band energies, 3 runs (32 atoms, 16 k-points): from 12 s (bands at 15 k-points) to 41 s (bands at 56 k-points) on 16 vCPUs, summing to 82 s.", "r²SCANh single point with band energies (32 atoms, 12 k-points, bands at 1 k-point): 35 s on 16 vCPUs (AMD EPYC).", "Together these used 82 vCPU-minutes."]}}